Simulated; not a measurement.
{"formula": "Sr2GeP2", "space_group": "P2_1/c", "property": "band gap under pressure", "method": {"name": "r²SCAN+rVV10, from cells of slightly less and more volume with the shape and atoms relaxed, at 0 K", "program": "dft", "known_error": "In our tests of r²SCAN on nine mostly stiff crystals without moments, the gap's dE/d ln V was on average 1.0 eV from the measured one and its dE/dP 7 meV per GPa, though a soft crystal's error per GPa can be many times that."}, "caution": "Some of these results are doubtful; see the notes after them.", "values": {"gap_slope_with_pressure_meV_per_GPa": -14.1, "gap_slope_with_log_volume_eV": 0.67, "least_direct_gap_slope_with_log_volume_eV": 1.19, "hydrostatic_bulk_modulus_GPa": 47.4}, "structure": {"cell": {"a": 8.212, "b": 9.046, "c": 7.192, "beta": 105.63}, "sites": [["Sr", "4e", 0.0047, 0.1377, 0.2576], ["Sr", "4e", 0.474, 0.6636, 0.1002], ["Ge", "4e", 0.354, 0.036, 0.9777], ["P", "4e", 0.2309, 0.605, 0.6665], ["P", "4e", 0.2437, 0.1067, 0.6647]], "relaxed_in": "r²SCAN+rVV10", "starting_structure": "a guess, made by putting other elements into another crystal's structure, and relaxing or resizing it with learned potentials"}, "ground_state": {"method": "r²SCAN+rVV10", "program": "dft", "energy_above_hull_meV_per_atom": 20, "band_gap_eV": 0.76, "magnetic_order": "none"}, "notes_on_the_results": {"notes": ["With 2% less and more volume (steps of 0.02 in ln V), and the shape and atoms relaxed, the pressure changes by +0.99 and −0.90 GPa, which is a bulk modulus of 47.4 GPa. Each 1% of volume changes a by 0.35%, b by 0.35% and c by 0.32%, and the angles too.", "The r²SCAN+rVV10 gap changes by −13 meV when squeezed and by +14 meV when stretched, so dE/d ln V is 0.67 eV and dE/dP is −14.1 meV per GPa.", "The least direct gap changes by −24 meV when squeezed and by +24 meV when stretched, so its dE/d ln V is 1.19 eV and its dE/dP is −25.1 meV per GPa.", "A slope of under 1 eV in the volume is within the method's error, so even its sign is unsure.", "The remaining notes are on the crystal's structure and ground state.", "At its size, the gap in r²SCAN+rVV10 is typically 20 to 40% too narrow, by our tests, and can be under half the real one."]}, "run_times": {"this_property": ["r²SCAN+rVV10 relaxation in a fixed cell, 7 runs (20 atoms, 72 k-points): from 16 s (1 step) to 44 s (6 steps) on 16 vCPUs (AMD EPYC), summing to 3.0 min.", "r²SCAN+rVV10 single point with band energies, 3 runs (20 atoms, 48 k-points): from 8 s (bands at 32 k-points) to 17 s (bands at 49 k-points) on 16 vCPUs (AMD EPYC), summing to 41 s.", "Together these used 60 vCPU-minutes."]}}